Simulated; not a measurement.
{"step": "Si–H + HF → Si–F + H₂", "site": "a dangling bond on Si, backed by three N", "place": "5.1 Å into the amorphous Si₃N₄ from interface 2, the N face, (000-1), of Al₀.₂₅Ga₀.₇₅N under Si₃N₄", "stack": "Si₃N₄ on the polar faces of Al₀.₂₅Ga₀.₇₅N", "series": ["a molecule that takes the H off one passivated site (at H166, a dangling bond on Si, backed by three N) in a stack of Si₃N₄ on the polar faces of Al₀.₂₅Ga₀.₇₅N, by the molecule", "the step X–H + HF → X–F + H₂ (X is the site's own atom), at the dangling bonds in a stack of Si₃N₄ on the polar faces of Al₀.₂₅Ga₀.₇₅N", "X–H + HF → X–F + H₂ (X is the site's own atom), at the dangling bond that H166 leaves in a stack of Si₃N₄ on the polar faces of Al₀.₂₅Ga₀.₇₅N, and in stacks of the same bonding, by the channel's share of Al"], "model": "The clean cell has 292 atoms and is 11.5 × 11.5 Å in the plane. It repeats 12 Å of Al₀.₂₅Ga₀.₇₅N and 11 Å of amorphous Si₃N₄, with no vacuum. In the plane the Al₀.₂₅Ga₀.₇₅N has r²SCAN's lattice constant of GaN (a = 3.184 Å). About a quarter of each plane's cations are Al, at random, but its band edges are an ordered alloy's. The film is one small network of about 3.0 g/cm³, which stands in for the glass. 10% of its atoms are H, which its band edges and permittivity leave out. Interface 1 has ten Ga–N and three Al–N bonds to the film. Interface 2 has seven N–Si bonds to the film, with three threefold N atoms left unbonded to it. Both faces' bonding was chosen by counting electrons, to fill every bond and to offset the crystal's polarisation. In r²SCAN the highest filled level, which lies mostly on N in the film, is 0.5 eV over the channel's valence edge. The cell has one twofold N atom, five fourfold N atoms and one fivefold Si atom. The cell has the bonds of a model of Si₃N₄ on the polar faces of GaN. That is one of 48 networks that were annealed by switching bonds under a model of springs, with 21 H atoms on chosen sorts of site. The learned potential PET-MAD relaxed the lowest, and r²SCAN chose among eight for a low energy, a clean gap, a small field in the channel and a usual density. The cell was aged until 47 anneals and pushes with PET-MAD proposed nothing that r²SCAN put 0.01 eV lower. r²SCAN then relaxed its atoms and its period. A real interface has many local structures, and this is only one.", "method": "Plane-wave PAW DFT in our DFT code, with waves that fade out about a cutoff of 510 eV and end at 561, the one k-point (¼, ¼, ¼) and 0.01 eV of Gaussian smearing. A model of springs sketched routes for this step, with its possible partners and the sides from which they meet. A learned potential followed those, and proposed 3 routes. The meta-GGA r²SCAN took a single point at each one's top, and relaxed the ends of the lowest 1, with all atoms free in a fixed lattice. It ran a climbing-image nudged elastic band of five inner images on 1 of them. The screened hybrid HSE06 then relaxed that route's ends and band again. The values in the double range-separated hybrid HISS are single points on HSE06's structures. The values in r²SCAN+rVV10 and the GGA RPBE are single points on r²SCAN's structures. The periodic images of each stage's fitted dipole are removed by this study's own model of layered dielectrics. Every functional's start, top and end were solved with a search for lower electronic states. This is one step at one site of one model, and another mechanism can be lower. The energies have no vibrations, tunnelling or temperature.", "known_errors": "Against 10 measured activation energies of H₂'s reaction with dangling bonds and of the H's loss, with zero-point terms, HSE06 was 0.35 eV off on average (16% of their size). That missed our marks, but beat predicting no change between like cases. The others' mean misses were: HISS 0.36 eV (17%), r²SCAN 0.39 eV (18%). At the Si and Ge of a channel, its barriers counted from H₂ in the gas were on average 0.33 eV too low (21%), and its energies to free an H atom 0.48 eV too high (18%). Some of the measured barriers count from H₂ dissolved in the oxide, which could move that first error by 0.1 eV (6%) either way. Those are all in Si, SiGe, SiC or SiO₂, and no other material's, passivant's or step's energy was checked. In 162 cases drawn at random, a wider search from another seed found a top over 0.1 eV lower in r²SCAN for 11, by up to 1.05 eV (65% of its barrier). In 124 cases, VASP's r²SCAN barrier on the same structures differed by 0.01 eV on average (0.9%). A site alone was relaxed once from the clean stack's structure, with no search for lower forms. ", "conventions": "The reaction energy is the end's less the start's. Each is this route's own local minimum, with the reactants or the products side by side, and their lowest form can lie well under it. Atoms keep their numbers in the clean stack, but for added ones and the site's own H, which follow those, and z runs across the layers. Each near atom is given in one periodic image, so a bond may cross the cell's edge. An IAO charge is an atom's charge in our DFT code's intrinsic atomic orbitals.", "bonds_in_HSE06": {"broken": ["Si165–H293", "F294–H295"], "formed": ["Si165–F294", "H293–H295"]}, "barrier_eV": {"HSE06": 1.74, "HISS": 1.88, "r²SCAN": 1.68, "r²SCAN+rVV10": 1.68, "RPBE": 1.57}, "reverse_barrier_eV": {"HSE06": 0.76, "HISS": 0.86, "r²SCAN": 0.71, "r²SCAN+rVV10": 0.69, "RPBE": 0.59}, "reaction_energy_eV": {"HSE06": 0.98, "HISS": 1.01, "r²SCAN": 0.98, "r²SCAN+rVV10": 1.0, "RPBE": 0.98}, "eV over the neutral passivated site alone and HF in the gas": {"start": {"HSE06": 0.24, "HISS": 0.15, "r²SCAN": 0.03, "r²SCAN+rVV10": -0.17, "RPBE": 0.72}, "top": {"HSE06": 1.97, "HISS": 2.03, "r²SCAN": 1.71, "r²SCAN+rVV10": 1.52, "RPBE": 2.28}, "end": {"HSE06": 1.22, "HISS": 1.16, "r²SCAN": 1.0, "r²SCAN+rVV10": 0.83, "RPBE": 1.7}}, "eV over the neutral passivated site alone and H₂ in the gas": {"start": {"HSE06": 1.31, "HISS": 1.31, "r²SCAN": 1.35, "r²SCAN+rVV10": 1.23, "RPBE": 1.63}, "top": {"HSE06": 3.05, "HISS": 3.18, "r²SCAN": 3.04, "r²SCAN+rVV10": 2.91, "RPBE": 3.19}, "end": {"HSE06": 2.29, "HISS": 2.32, "r²SCAN": 2.33, "r²SCAN+rVV10": 2.22, "RPBE": 2.61}}, "reaction_energy_between_the_separated_parts_eV": {"HSE06": -1.08, "HISS": -1.16, "r²SCAN": -1.33, "r²SCAN+rVV10": -1.4, "RPBE": -0.91}, "agreement_of_the_functionals": {"spread_of_the_barrier": "0.31 eV, or 18% of HSE06's barrier", "all_give_the_reaction_energy_one_sign": true}, "paths": {"HSE06": {"distance_along_it_angstrom": [0.0, 0.71, 1.46, 2.16, 3.01, 3.72, 4.42], "uncorrected_energy_eV": [0.0, 0.18, 0.81, 1.74, 1.13, 1.07, 0.98], "lengths_angstrom": {"Si165–H293": [1.46, 1.47, 1.5, 1.7, 2.22, 2.52, 2.24], "Si165–F294": [2.87, 2.53, 2.35, 1.86, 1.62, 1.61, 1.6], "H293–H295": [2.18, 1.99, 1.43, 0.94, 0.75, 0.74, 0.74], "F294–H295": [0.98, 0.96, 0.94, 1.2, 1.72, 1.62, 2.08]}}, "r²SCAN": {"distance_along_it_angstrom": [0.0, 0.75, 1.51, 2.21, 3.1, 3.81, 4.47], "uncorrected_energy_eV": [0.0, 0.18, 0.83, 1.68, 1.1, 1.05, 0.98], "lengths_angstrom": {"Si165–H293": [1.46, 1.46, 1.5, 1.69, 2.24, 2.53, 2.22], "Si165–F294": [2.91, 2.53, 2.36, 1.88, 1.62, 1.61, 1.6], "H293–H295": [2.17, 2.01, 1.44, 0.94, 0.74, 0.74, 0.74], "F294–H295": [1.0, 0.97, 0.95, 1.21, 1.72, 1.63, 2.08]}}}, "hydrogen's_vibrations_in_r²SCAN": {"moving_atoms_with_all_others_held": ["H293", "H295"], "harmonic_modes_per_cm": {"start": [827, 962, 1000, 1101, 2328, 2436], "top": ["685i", 527, 1003, 1159, 1660, 2259], "end": [483, 579, 790, 976, 1059, 4217]}, "zero_point_energy_to_add_eV": {"barrier": {"H": -0.127, "D": -0.09}, "reverse_barrier": {"H": -0.093, "D": -0.066}, "reaction_energy": {"H": -0.034, "D": -0.024}}}, "rates": {"about": "Estimates as (kT/h) exp(−barrier/kT), with any zero-point term above, and with no entropy or tunnelling. They are for atoms that already lie as at that end, so the supply of a reactant isn't in them. A barrier under 0.15 eV has none, nor has a path with no top between its ends, or an end that is held or that lies over a dip. The isotope ratio is from the harmonic partition functions of the modes above. An error of 0.1 eV is a factor of 18 at 125 °C, and of 6 at 400 °C.", "forward at 125 °C": {"log10_per_second": {"HSE06": -7.5, "HISS": -9.3, "r²SCAN": -6.7, "r²SCAN+rVV10": -6.7, "RPBE": -5.3}, "spread_in_decades": 4.0, "rate_over_that_with_D_for_every_moving_H": 2.9}, "forward at 400 °C": {"log10_per_second": {"HSE06": 1.1, "HISS": 0.0, "r²SCAN": 1.5, "r²SCAN+rVV10": 1.5, "RPBE": 2.3}, "spread_in_decades": 2.3, "rate_over_that_with_D_for_every_moving_H": 2.0}, "reverse at 125 °C": {"log10_per_second": {"HSE06": 4.5, "HISS": 3.2, "r²SCAN": 5.1, "r²SCAN+rVV10": 5.4, "RPBE": 6.6}, "spread_in_decades": 3.4, "rate_over_that_with_D_for_every_moving_H": 2.7}, "reverse at 400 °C": {"log10_per_second": {"HSE06": 8.2, "HISS": 7.4, "r²SCAN": 8.5, "r²SCAN+rVV10": 8.7, "RPBE": 9.4}, "spread_in_decades": 2.0, "rate_over_that_with_D_for_every_moving_H": 2.2}}, "electrons_in_HSE06": {"gap of Al₀.₂₅Ga₀.₇₅N, eV": 3.72, "start": {"iao_charges": {"H293": -0.14, "F294": -0.55, "H295": 0.41, "Si165": 1.26}}, "top": {"iao_charges": {"H293": -0.19, "F294": -0.49, "H295": 0.34, "Si165": 1.48}}, "end": {"iao_charges": {"H293": 0.0, "F294": -0.53, "H295": 0.07, "Si165": 1.59}}}, "ends_in_HSE06": {"start": [{"atom": "H293", "bonds_angstrom": {"Si165": 1.46}}, {"atom": "F294", "bonds_angstrom": {"H295": 0.984}}, {"atom": "H295", "bonds_angstrom": {"F294": 0.984}}, {"atom": "Si165", "bonds_angstrom": {"H293": 1.46, "N287": 1.694, "N257": 1.711, "N252": 1.745}, "bond_angles_degrees": [98.0, 101.2, 105.6, 116.0, 116.8, 119.7]}], "end": [{"atom": "H293", "bonds_angstrom": {"H295": 0.745}}, {"atom": "F294", "bonds_angstrom": {"Si165": 1.599}}, {"atom": "H295", "bonds_angstrom": {"H293": 0.745}}, {"atom": "Si165", "bonds_angstrom": {"F294": 1.599, "N287": 1.668, "N257": 1.68, "N252": 1.743}, "bond_angles_degrees": [103.3, 103.3, 103.9, 104.9, 113.8, 125.6]}]}, "near_atoms_in_HSE06_angstrom": {"start": {"H295": [-0.49, -0.81, -1.25], "H293": [0.14, 0.29, 0.52], "F294": [0.47, -1.0, -1.2], "Si165": [1.34, 0.08, 1.32], "N284": [-0.89, 1.7, -1.63], "N236": [-1.93, -1.11, -1.44], "N239": [-2.54, 0.75, 0.57], "H170": [2.41, -0.94, -1.19], "N287": [2.81, 0.49, 0.57], "Si202": [0.46, 2.64, -1.09], "N247": [0.51, 2.83, 0.63], "N252": [0.94, 0.94, 2.78], "Si213": [-2.21, 1.98, -0.64], "N273": [-1.16, -1.04, 2.65], "Si212": [-0.06, 2.17, 2.19], "N257": [1.76, -1.51, 1.82], "Si234": [-3.19, -0.55, -0.31], "Si227": [-2.31, 0.34, 2.29], "Si191": [-2.09, -2.62, -0.53], "Si189": [0.52, -1.89, 2.91], "N169": [2.75, -1.63, -1.84], "N271": [-1.68, 1.98, 2.73], "Si214": [-2.05, -1.31, -3.2], "H158": [-0.04, -2.54, -3.42], "Si210": [3.47, -2.05, 1.52], "Si233": [3.98, 0.57, 1.85]}, "top, those over 0.1 Å from the start": {"H295": [0.0, 0.0, 0.0], "H293": [-0.05, 0.71, 0.62], "F294": [0.66, -0.98, -0.22], "Si165": [1.34, -0.05, 1.25], "N252": [0.93, 0.89, 2.69], "N257": [1.85, -1.52, 1.95]}, "end, those over 0.1 Å from the start": {"H295": [-0.85, 0.74, 0.79], "H293": [-0.25, 1.1, 0.53], "F294": [0.6, -0.54, 0.02], "Si165": [1.49, -0.1, 1.27], "N239": [-2.67, 0.78, 0.57], "N252": [0.94, 0.87, 2.61], "N257": [1.91, -1.56, 1.98], "N169": [2.65, -1.65, -1.8], "Si210": [3.59, -2.1, 1.58]}}, "run_times": ["r²SCAN relaxation in our DFT code (292 atoms): 58 s on 16 vCPUs (AMD EPYC).", "r²SCAN single point with a search for lower states in our DFT code, 5 runs (292 to 294 atoms): 137 to 349 s each on 16 vCPUs (AMD EPYC, Intel Xeon).", "sketches of the reaction's routes from a model of springs: 5 s on 2 vCPUs (AMD EPYC).", "searches for saddles and their ends with a learned potential, and not DFT (294 atoms): 124 s on one shared H100.", "r²SCAN single point in our DFT code, 3 runs (294 atoms): 80 to 151 s each on 16 vCPUs (Intel Xeon, Intel Xeon 6975P-C).", "r²SCAN relaxation of a reaction's end in our DFT code, 3 runs (292 to 294 atoms): 86 to 180 s each on 16 vCPUs (AMD EPYC, Intel Xeon).", "r²SCAN elastic band in our DFT code (294 atoms): 1,088 s on 16 vCPUs (AMD EPYC).", "HSE06 relaxation in our DFT code (292 atoms): 342 s on 16 vCPUs (AMD EPYC).", "HSE06 single point with a search for lower states in our DFT code (292 atoms): 37 s on one H200.", "HSE06 relaxation of a reaction's end in our DFT code, 2 runs (294 atoms): 569 to 1,009 s each on 16 vCPUs (AMD EPYC 9755, Intel Xeon).", "HSE06 elastic band in our DFT code (294 atoms): 2,938 s on 32 vCPUs (AMD EPYC).", "HSE06 single point with a search for lower states in our DFT code, 4 runs (292 to 294 atoms): 36 to 38 s each on one H100.", "HSE06 relaxation of a reaction's end in our DFT code (292 atoms): 16 s on one H100.", "HISS single point with a search for lower states in our DFT code, 4 runs (292 to 294 atoms): 50 to 53 s each on one H100.", "HISS single point with a search for lower states in our DFT code (292 atoms): 59 s on one H200.", "RPBE single point with a search for lower states in our DFT code, 5 runs (292 to 294 atoms): 109 to 653 s each on 16 vCPUs (AMD EPYC, AMD EPYC 9755, Intel Xeon).", "r²SCAN+rVV10 single point with a search for lower states in our DFT code, 5 runs (292 to 294 atoms): 232 to 428 s each on 16 vCPUs (Intel Xeon).", "r²SCAN displacements of hydrogen in our DFT code, 3 runs (294 atoms): 452 to 1,010 s each on 16 vCPUs (AMD EPYC, Intel Xeon)."]}